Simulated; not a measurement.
{"formula": "ScCr2B2", "space_group": "I4/mmm", "property": "relaxed structure and formation energy", "method": {"name": "r²SCAN", "program": "dft", "known_error": "On alloys and other crystals with few anions or none in our tests, it missed measured formation enthalpies by 0.05 eV per atom and volumes by 1.5% on average. Its competing phases and elements may have used any of our builds. Put on one zero, their energies agreed within 0.13 meV per atom in nine of ten, but about one magnetic run in fifty ended in another state."}, "notes": ["A learned potential took the relaxation's first steps, and DFT finished it. No distortion of lower symmetry was looked for, except any that an order of spins or orbitals brings, so the crystal may be unstable against one.", "The hull is built from a list of measured and predicted phases of these elements, in the same method. Most of those were relaxed by a learned potential and then loosely by DFT, which in a few left the potential's cell as it was.", "In our tests the cohesive energies of 22 transition metals missed by 0.4 eV per atom on average, and a compound carries its elements' errors in proportion.", "The states at the Fermi level are averaged over about 0.1 eV.", "Our list of phases has no other structure of this formula, so none was compared.", "r²SCAN puts the magnetic metals Cr, Fe and Co too low in energy beside many of their compounds, so one that has been made can seem unstable, most of all where that element is among its competing phases. In our tests, the formation energies of CoSb, Co₂P, Zr₂Co, HfCo₂, FeGe, FeSi and Cr₃Si lay about 0.1 to 0.2 eV per atom above measured ones, but those of Pt's alloys with Cr or Fe (CrPt₃, FePt, FePt₃ and Fe₃Pt) lay about as far below."], "structure": {"cell": {"a": 3.33, "c": 9.588}, "sites": [["Sc", "2a", 0, 0, 0], ["Cr", "4d", 0, 0.5, 0.25], ["B", "4e", 0, 0, 0.4061]], "relaxed_in": "r²SCAN", "before_relaxation": {"source": "a calculated one from the Open Quantum Materials Database", "space_group": "I4/mmm", "cell": {"a": 3.335, "c": 9.601}, "sites": [["Sc", "2a", 0, 0, 0], ["Cr", "4d", 0, 0.5, 0.25], ["B", "4e", 0, 0, 0.4068]]}}, "values": {"formation_energy_eV_per_atom": -0.422, "energy_above_hull_meV_per_atom": 120, "cohesive_energy_eV_per_atom": 5.1, "band_gap_eV": 0.0, "states_at_fermi_level_per_eV_per_atom": 0.21, "unenhanced_sommerfeld_coefficient_mJ_per_K2_per_mol_of_atoms": 0.49, "density_g_per_cm3": 5.33, "volume_Å3_per_atom": 10.64, "magnetic_order": "none", "dimensions_of_bonding": 3, "is_polar": false, "nearest_neighbours_Å": {"B–B": 1.8, "Cr–B": 2.24, "Sc–B": 2.52}, "neighbours": {"Sc": "8 B at 2.52 Å, 8 Cr at 2.92 Å and 4 Sc at 3.33 Å", "Cr": "4 B at 2.24 Å, 4 Cr at 2.35 Å and 4 Sc at 2.92 Å [CrB₄ tetrahedron, angles 96 to 117°]", "B": "1 B at 1.80 Å, 4 Cr at 2.24 Å and 4 Sc at 2.52 Å"}, "lowest_mixture_of_other_formulas": [{"formula": "ScB2", "space_group": "P6/mmm", "share_of_atoms": 0.6, "formation_energy_eV_per_atom": -0.903, "structure_is_from": "the Materials Project"}, {"formula": "Cr", "share_of_atoms": 0.4}], "energy_above_that_mixture_meV_per_atom": 120}, "notes_on_the_results": {"notes": ["The formation energy is relative to hcp Sc (ferromagnetic in r²SCAN, unlike the real metal; the moments lower that metal by about 40 meV per Sc atom), antiferromagnetic bcc Cr and α-rhombohedral B.", "The relaxed crystal is itself among the listed phases, one from OQMD.", "No lower state came from starting with parallel or opposed spins."]}, "run_times": {"relaxation_and_ground_state": ["The learned potential PET-OMat, first guess at the structure, which DFT may not use (5 atoms): 7 s on 4 vCPUs (Intel Xeon).", "r²SCAN single point, 15 runs: from 5 s (5 atoms, 576 k-points, light settings) to 27 s (10 atoms, 256 k-points, spin-polarised, light settings) on 4 vCPUs (AMD EPYC), summing to 2.7 min.", "r²SCAN single point, 3 runs (spin-polarised, light settings): from 8 s (10 atoms, 288 k-points) to 11 s (20 atoms, 144 k-points) on 16 vCPUs (AMD EPYC), summing to 28 s.", "r²SCAN relaxation (5 atoms, 800 k-points, 6 steps): 10 s on 4 vCPUs (AMD EPYC).", "r²SCAN relaxation, 2 runs (5 atoms, 800 k-points, spin-polarised): 14 s (8 steps) and 16 s (9 steps) on 16 vCPUs (AMD EPYC).", "r²SCAN single point with band energies (5 atoms, 800 k-points, bands at 348 k-points): 11 s on 4 vCPUs (AMD EPYC).", "Together these used 28 vCPU-minutes."]}}